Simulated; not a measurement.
{"formula": "Ga2TiO5", "space_group": "Cmcm", "property": "surface energy and band edges", "of": {"face": "(1 0 0)", "termination": "Ga2TiO5, with Ga2TiO5 at 1.81 Å beneath it as cut"}, "method": {"name": "r²SCAN on a slab, with HSE06 for the band edges that are marked so", "program": "dft", "known_error": "In our tests on ten faces, ionisation energies were on average 0.4 eV off in HSE06 and 0.8 in r²SCAN, and up to 1.1 and 1.7 too low (MgO), and seven faces' affinities 0.3 and 0.4 eV off on average, and up to 0.9 and 1.2; the surface energy is untested."}, "notes": ["The band edges are the crystal's own, and leave out the face's states in the gap.", "The cut breaks 8.2 Ga–O (1.90 Å) and 4.1 Ti–O (1.94 Å) bonds per nm², for the two new faces together.", "The slab is bare and stoichiometric. A learned potential (PET-OMat) chose its cut and starting positions, from which r²SCAN relaxed it, with its middle held. A reconstruction may have been missed.", "The remaining notes are on the crystal's structure and ground state.", "In a wide-gap oxide of Ti, V, Nb, Ta, Mo or W, the gap in r²SCAN is typically 0 to 15% below the measured edge of absorption, by our tests."], "structure": {"cell": {"a": 3.618, "b": 9.808, "c": 9.999}, "sites": [["Ga", "8f", 0, 0.1375, 0.0577], ["Ti", "4c", 0, 0.8217, 0.25], ["O", "4c", 0, 0.2507, 0.25], ["O", "8f", 0, 0.0459, 0.6186], ["O", "8f", 0, 0.3076, 0.5751]], "relaxed_in": "r²SCAN", "starting_structure": "a calculated one from the Materials Project", "slab": {"atoms": 144, "thickness_A": 16.3, "surface_cell": {"a": 9.81, "b": 10.0, "gamma": 90.0}}}, "values": {"surface_energy_J_per_m2": 1.18, "ionisation_energy_eV": 6.99, "electron_affinity_eV": 3.6, "ionisation_energy_hse06_eV": 7.67, "electron_affinity_hse06_eV": 3.04, "gap_at_face_eV": 3.13, "filled_surface_states_above_valence_top_eV": 0.25, "tensile_surface_stress_averaged_over_directions_N_per_m": 2.8, "outer_atoms_move_out_from_slab_middle_A": {"Ga": -0.07, "Ti": -0.09, "O": {"least": -0.04, "greatest": 0.2}}}, "ground_state": {"method": "r²SCAN", "program": "dft", "energy_above_hull_meV_per_atom": 43, "magnetic_order": "none"}, "run_times": {"this_property": ["The learned potential PET-OMat, first guess at the structure, which DFT may not use (16 atoms): 12 s on 4 vCPUs (Intel Xeon).", "The learned potential PET-OMat, screening and relaxations of candidate slabs, 4 runs: from 90 s (at most 128 atoms, 1 face) to 8.5 min (at most 128 atoms, 14 faces) on 16 vCPUs, summing to 16 min.", "r²SCAN relaxation in a fixed cell (48 atoms, 10 k-points, cell with vacuum, 6 steps): 50 s on 4 vCPUs (AMD EPYC 9R45).", "r²SCAN single point, 3 runs: from 5 s (16 atoms, 108 k-points) to 40 s (48 atoms, 12 k-points, cell with vacuum) on 4 vCPUs (Intel Xeon 6975P-C), summing to 54 s.", "r²SCAN relaxation in a fixed cell, 4 runs (cell with vacuum): from 20 s (48 atoms, 25 k-points, 5 steps) to 65 s (144 atoms, 4 k-points, 8 steps) on 16 vCPUs (AMD EPYC), summing to 2.9 min.", "r²SCAN relaxation in a fixed cell (32 atoms, 25 k-points, cell with vacuum, 7 steps): 30 s on 4 vCPUs (Intel Xeon 6975P-C).", "r²SCAN single point, 6 runs: from 7 s (16 atoms, 126 k-points) to 37 s (144 atoms, 9 k-points, cell with vacuum) on 16 vCPUs (AMD EPYC), summing to 2.5 min.", "r²SCAN single point, 3 runs (cell with vacuum): from 21 s (32 atoms, 16 k-points) to 30 s (32 atoms, 36 k-points) on 4 vCPUs, summing to 81 s.", "r²SCAN single point with band energies, 3 runs (cell with vacuum): from 31 s (48 atoms, 36 k-points, bands at 43 k-points) to 82 s (144 atoms, 9 k-points, bands at 12 k-points) on 16 vCPUs (AMD EPYC), summing to 3.0 min.", "r²SCAN single point with band energies, 2 runs (16 atoms, bands at 1 k-point): 7 s (30 k-points) and 10 s (81 k-points) on 4 vCPUs (AMD EPYC).", "HSE06 single point with band energies (16 atoms, 30 k-points, bands at 4 k-points): 10 s on 16 vCPUs (AMD EPYC).", "HSE06 single point, 3 runs (cell with vacuum): from 42 s (32 atoms, 16 k-points) to 2.7 min (96 atoms, 4 k-points) on 16 vCPUs (AMD EPYC), summing to 4.2 min.", "Together these used 8.1 vCPU-hours.", "These runs were for 3 cuts of its faces together."]}}